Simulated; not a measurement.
{"formula": "Tl5AsTe", "space_group": "P2_1/m", "property": "electric field gradients and quadrupole couplings", "method": {"name": "r²SCAN+rVV10", "program": "dft", "known_error": "In our tests on 74 crystals, 83 quadrupole couplings of various elements lay typically 10% from the measured ones, and within 25% four times in five, though small ones can be far off."}, "notes": ["The gradients are for atoms at rest. Vzz is the tensor's principal value of largest size. A coupling is the size of eQVzz/h, for the isotope's tabulated quadrupole moment Q (Stone, IAEA, INDC(NDS)-0833, 2021). A site's number counts its element's sites in the structure's order.", "Spin–orbit coupling is left out, which can move the gradients at and beside Tl and Te. In our tests it moved some heavy elements' by next to nothing, and Bi's in Bi₂Se₃ by over half."], "caution": "Some of these results are doubtful; see the notes after them.", "values": {"sites": {"Tl1": {"Vzz_1e21_V_per_m2": -9.21, "asymmetry": 0.15}, "Tl2": {"Vzz_1e21_V_per_m2": 30.3, "asymmetry": 0.07}, "Tl3": {"Vzz_1e21_V_per_m2": -21.5, "asymmetry": 0.29}, "Tl4": {"Vzz_1e21_V_per_m2": 9.92, "asymmetry": 0.26}, "Tl5": {"Vzz_1e21_V_per_m2": -7.86, "asymmetry": 0.45}, "As": {"Vzz_1e21_V_per_m2": -1.57, "asymmetry": 0.62, "Vzz_axis": "towards a neighbouring Tl", "isotope": "75As", "quadrupole_coupling_size_MHz": 11.8, "highest_NQR_line_MHz": 6.26}, "Te": {"Vzz_1e21_V_per_m2": -6.6, "asymmetry": 0.29}}}, "structure": {"cell": {"a": 8.135, "b": 4.504, "c": 12.235, "beta": 89.83}, "sites": [["Tl", "2e", 0.0616, 0.25, 0.1475], ["Tl", "2e", 0.3031, 0.25, 0.8204], ["Tl", "2e", 0.3816, 0.25, 0.3903], ["Tl", "2e", 0.6966, 0.25, 0.9653], ["Tl", "2e", 0.8198, 0.25, 0.4008], ["As", "2e", 0.4534, 0.25, 0.1563], ["Te", "2e", 0.9011, 0.25, 0.6531]], "relaxed_in": "r²SCAN+rVV10", "starting_structure": "a calculated one from the Alexandria database"}, "ground_state": {"method": "r²SCAN+rVV10", "program": "dft", "energy_above_hull_meV_per_atom": 38, "magnetic_order": "none"}, "notes_on_the_results": {"notes": ["At As, a coarser mesh of k-points changes the gradient by 16%.", "By Löwdin's projections, As's p orbital along the axis of Vzz holds 1.19 electrons, and the two across it 1.18 each on average. These counts move charge from anions to cations, so they compare only between sites with like neighbours, and to about 0.03 electron. In our tests an imbalance of under 0.2 electron followed the gradient poorly.", "At Tl1, Tl2, Tl3, Tl4, Tl5 and Te, a coarser mesh of k-points may change the gradient by up to a quarter, or by 0.04 × 10²¹ V/m² where it is small.", "We haven't compared a gradient at Tl1, Tl2, Tl3, Tl4 and Tl5 with measurement, so the known error doesn't cover it.", "The remaining notes are on the crystal's structure and ground state.", "Spin–orbit coupling takes the ground state's density of states at the Fermi level from 0.17 to 0.21 per eV per atom."]}, "run_times": {"this_property": ["r²SCAN+rVV10 single point with electric field gradients, 2 runs (14 atoms): 23 s (192 k-points) and 44 s (440 k-points) on 16 vCPUs (Intel Xeon).", "r²SCAN+rVV10 single point (14 atoms, 192 k-points): 34 s on 16 vCPUs (Intel Xeon).", "Together these used 27 vCPU-minutes."]}}